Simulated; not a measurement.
{"title": "Zn(C₂H₅)₂(g) → ZnC₂H₅* + C₂H₅*, at a threefold atom at the trench's edge and the dimer atom that it bears (bare In and bare As) on InAs(001)-β2(2×4)", "sort": "dissociative adsorption", "process": "epitaxy on InAs from the vapour, or its doping, pretreatment or contamination", "equation": "Zn(C₂H₅)₂(g) → ZnC₂H₅* + C₂H₅*", "surface": "InAs(001)-β2(2×4): two As dimers on top and one in a trench. It is clean. The site is a threefold atom at the trench's edge and the dimer atom that it bears (In and As), which are bare. In the equation, * marks a group on the surface.", "molecules": ["diethylzinc"], "series": [{"series": "dissociative adsorption, as the crystal changes (reaction: Zn(C₂H₅)₂(g) → ZnC₂H₅* + C₂H₅*; face: (001)-β2(2×4); cover of the other sites: none; site: a threefold atom at the trench's edge and the dimer atom that it bears)", "what_changes": "the crystal", "here": "InAs, at a threefold atom at the trench's edge and the dimer atom that it bears (bare In and bare As)"}, {"series": "dissociative adsorption, as the reaction changes (crystal: InAs; face: (001)-β2(2×4); cover of the other sites: none; at a threefold atom at the trench's edge and the dimer atom that it bears (bare In and bare As))", "what_changes": "the reaction", "here": "Zn(C₂H₅)₂(g) → ZnC₂H₅* + C₂H₅*"}, {"series": "dissociative adsorption, as the site changes (reaction: Zn(C₂H₅)₂(g) → ZnC₂H₅* + C₂H₅*; crystal: InAs; face: (001)-β2(2×4); cover of the other sites: none)", "what_changes": "the site", "here": "at a threefold atom at the trench's edge and the dimer atom that it bears (bare In and bare As)"}], "method": {"slab": "The slab has 7 atomic layers, and was built at the bulk's r²SCAN+rVV10 lattice constants. Its lowest two layers are held, as is the underside's ending of H on three dangling bonds in four. The top's reconstruction and cover were chosen, and weren't tested against others. For this record DFT relaxed all but the 56 held atoms of the slab's 124 (In₄₄As₅₆H₂₄), in a periodic cell of 17.20 by 17.20 Å at 90° (2.96 nm²) that is 27.5 Å high.", "dft": "Plane-wave PAW DFT in our DFT code, with a cutoff of 510 eV (around which the plane waves fade out), the single k-point (0.25, 0.25), Gaussian smearing of 0.02 eV and a dipole correction. Each gas is one molecule in a box, at the same cutoff. Structures were converged on r²SCAN+rVV10's own forces, to 0.03 eV/Å unless a doubt says otherwise, by our optimiser, in which a learned potential only chooses the next point. Each energy is then a single point with a search for lower electronic states, magnetic ones included. The values in HSE06-D3(BJ), rev-vdW-DF2 and RPBE are such single points on r²SCAN+rVV10's structures, and not those methods' own minima or saddles. RPBE has no dispersion term, so can put a state that dispersion binds, as it does a large adsorbed molecule, far too high.", "search": "Paths were searched with the potential PET-MAD (PET-MAD-S 1.6, learned from r²SCAN without spin), with D3(BJ) added. From 2 choices of reacting atoms it relaxed 112 poses with the bonds half made, tried to climb from 16 of them to saddles, and drove the bonds from 10 other starts, and found 19 paths, repeats included. The choices were of these sorts: ZnC₂H₅ goes to the In atom and C₂H₅ to the As atom; ZnC₂H₅ goes to the As atom and C₂H₅ to the In atom. 2 of the lowest paths were then tried in DFT. The record gives one that runs downhill from the gas if there is one, and otherwise the lowest, preferring those without side reactions. Each saddle has a negative curvature in DFT, and was followed down on both sides. A lower path, or another reaction altogether, may exist. Any barrier between the gas and the path's start wasn't searched for in DFT.", "zero_point_terms": "They are harmonic, from the vibrations of 17 atoms at and around the reacting bonds, with all the others held. Each is for r²SCAN+rVV10's own states, and needn't suit a method whose value is between others. None is given for a value whose free molecule isn't wholly among those atoms."}, "known_errors": ["This sort of step missed our check against measurements. Against 3 measured activation energies of hydrides' and HCl's sticking on Si(001) and Ge(001), with zero-point terms added and the lowest of our mechanisms for each, r²SCAN+rVV10 was off by 0.33 eV on average (98% of their mean size), and too low in each. On the same structures the error was 0.26 eV (77%) in HSE06-D3(BJ), 0.21 eV (62%) in rev-vdW-DF2, 0.19 eV (57%) in RPBE. An apparent activation energy of sticking is only a rough measure of the saddle's energy from the gas.", "In 94 random steps of this kind, a second search with two to four times the tries found a path more than 0.1 eV lower, or one with no barrier, in 6, where barriers averaged 1.0 eV. Six slower ones hadn't ended, and neither search can find a mechanism that wasn't among its routes.", "On our structures, mostly of non-metals, VASP's single points repeated 133 of r²SCAN+rVV10's barriers to 0.008 eV on average (1% of their mean size), and 159 reaction energies to 0.012 eV (1%). A finer k-mesh moved such values by under 0.01 eV on average (under 1%), and by 0.17 eV at most.", "Energies are electronic ones, extrapolated to no smearing, with no zero-point, thermal or entropy terms and no spin–orbit coupling. They hold for this slab and coverage, and the slab's size wasn't varied for this case."], "reacting_bonds": {"site_and_mechanism": "ZnC₂H₅ goes to the As atom and C₂H₅ to the In atom", "bonds_to_form": ["Zn125–As4", "C126–In14"], "bonds_to_break": ["Zn125–C126"]}, "outcome": "One saddle was found on the path.", "values": [{"quantity": "barrier", "definition": "The energy of the saddle less that of the adsorbed complex. The path itself starts 0.30 eV above the latter, and no barrier between those two was calculated.", "eV": {"r²SCAN+rVV10": 0.38, "HSE06-D3(BJ)": 0.42, "rev-vdW-DF2": 0.42, "RPBE": 0.18}, "agreement": "The slab's 3 methods with dispersion span 0.04 eV, or 11% of r²SCAN+rVV10's value.", "zero_point_term_to_add_eV": {"r²SCAN+rVV10": 0.0}}, {"quantity": "saddle's energy from the gas", "definition": "The energy of the saddle less that of the reactants apart. It's negative where the saddle lies below the gas's level.", "eV": {"r²SCAN+rVV10": -0.7, "HSE06-D3(BJ)": -0.84, "rev-vdW-DF2": -0.37, "RPBE": 0.52}, "agreement": "The slab's 3 methods with dispersion agree on the sign, and span 0.47 eV, or 67% of r²SCAN+rVV10's value. RPBE, without dispersion, has the opposite sign to r²SCAN+rVV10."}, {"quantity": "reverse barrier", "definition": "The energy of the saddle less that of the path's end.", "eV": {"r²SCAN+rVV10": 0.51, "HSE06-D3(BJ)": 0.58, "rev-vdW-DF2": 0.59, "RPBE": 0.9}, "agreement": "The slab's 3 methods with dispersion span 0.08 eV, or 16% of r²SCAN+rVV10's value.", "zero_point_term_to_add_eV": {"r²SCAN+rVV10": -0.03}}, {"quantity": "largest rise", "definition": "Each method's own largest rise from one state to a later one, between the reactants and the products, among the states that it calculated. In r²SCAN+rVV10 it's from the adsorbed complex to the saddle.", "eV": {"r²SCAN+rVV10": 0.38, "HSE06-D3(BJ)": 0.42, "rev-vdW-DF2": 0.42, "RPBE": 0.52}, "agreement": "The slab's 3 methods with dispersion span 0.04 eV, or 11% of r²SCAN+rVV10's value.", "zero_point_term_to_add_eV": {"r²SCAN+rVV10": 0.0}}, {"quantity": "adsorption energy", "definition": "The energy of the adsorbed complex less that of the reactants apart. It's negative where the gas binds, before it reacts. Only places near the reacting sites were searched.", "eV": {"r²SCAN+rVV10": -1.09, "HSE06-D3(BJ)": -1.25, "rev-vdW-DF2": -0.79, "RPBE": 0.34}, "agreement": "The slab's 3 methods with dispersion agree on the sign, and span 0.46 eV, or 42% of r²SCAN+rVV10's value. RPBE, without dispersion, has the opposite sign to r²SCAN+rVV10."}, {"quantity": "reaction energy", "definition": "The energy of the path's end less that of the reactants apart. It's negative where the step releases energy. The product is the minimum in which this path ends, and may not be the lowest.", "eV": {"r²SCAN+rVV10": -1.21, "HSE06-D3(BJ)": -1.42, "rev-vdW-DF2": -0.96, "RPBE": -0.39}, "agreement": "The slab's 3 methods with dispersion agree on the sign, and span 0.46 eV, or 38% of r²SCAN+rVV10's value. RPBE, without dispersion, has the same sign as r²SCAN+rVV10."}], "rate_constants": {"about": "log₁₀ of rates in s⁻¹ over one saddle at one site, by harmonic transition-state theory. Each takes its method's energies, and r²SCAN+rVV10's quantum vibrations of the atoms that the zero-point terms cover, with those under 50 cm⁻¹ raised to that. The spread is that of the methods with dispersion. It isn't the whole error, since tunnelling, other paths, anharmonic motion and the other atoms' entropy are left out. None is given where a barrier is too low for the theory, or from a molecule that the method binds by under 3kT. They haven't been checked against measurements, and aren't rates of growth or etching.", "tables": [{"of": "From the adsorbed complex over the saddle. The molecule can desorb instead, so this doesn't rank gases by how readily they react.", "rates": [{"celsius": 400, "log10_per_second": {"r²SCAN+rVV10": 9.1, "HSE06-D3(BJ)": 8.8, "rev-vdW-DF2": 8.8, "RPBE": null}, "spread_in_decades": 0.3}, {"celsius": 550, "log10_per_second": {"r²SCAN+rVV10": 9.6, "HSE06-D3(BJ)": 9.4, "rev-vdW-DF2": 9.3, "RPBE": null}, "spread_in_decades": 0.3}, {"celsius": 700, "log10_per_second": {"r²SCAN+rVV10": 10.0, "HSE06-D3(BJ)": 9.8, "rev-vdW-DF2": 9.8, "RPBE": null}, "spread_in_decades": 0.2}]}, {"of": "Backwards from the path's end over the saddle.", "rates": [{"celsius": 400, "log10_per_second": {"r²SCAN+rVV10": 8.5, "HSE06-D3(BJ)": 7.9, "rev-vdW-DF2": 7.9, "RPBE": 5.6}, "spread_in_decades": 0.6}, {"celsius": 550, "log10_per_second": {"r²SCAN+rVV10": 9.2, "HSE06-D3(BJ)": 8.7, "rev-vdW-DF2": 8.7, "RPBE": 6.8}, "spread_in_decades": 0.5}, {"celsius": 700, "log10_per_second": {"r²SCAN+rVV10": 9.7, "HSE06-D3(BJ)": 9.2, "rev-vdW-DF2": 9.2, "RPBE": 7.6}, "spread_in_decades": 0.5}]}]}, "states": {"about": "All of these are r²SCAN+rVV10's, unless a key names another method. An atom's number is its place in the cell, and a bonded neighbour is any atom within about 1.3 times the sum of the covalent radii, which at a saddle can be a mere contact. Energies count from the surface before the step, with any arriving gas far away. An imaginary wavenumber is from DFT's curvature along a direction that the optimiser's model gave, so its size is a lower limit. Bader's charges are left out where their basins were doubtful, and on a slab with covalent bonds between like atoms, where their signs can mislead. Löwdin's are on another scale, and are too positive by the electrons that their orbitals miss, as their mean shows. A slab's gap and edges are those of the whole thin slab at its k-points, surface states and underside included, so they aren't the material's own. Those points omit Γ, so they can overstate even the slab's gap, and serve only to compare states. Where a molecule has no bound empty level, its LUMO is a state of its box. The dipole is the whole cell's, and is positive where its positive end is on top.", "in_order": [{"state": "the surface before the step", "is": "a minimum", "bonded_neighbours_Å": {"As4": "As6 2.48, In14 2.59, In13 2.71", "In14": "As4 2.59, As31 2.61, As27 2.65"}, "loewdin_charges_e": {"As4": -0.12, "In14": 0.36, "mean of all atoms": 0.03}, "gap_eV": {"r²SCAN+rVV10": 1.1, "HSE06-D3(BJ)": 1.47}, "band_edges_from_the_vacuum_eV": {"r²SCAN+rVV10": {"highest_filled": -5.26, "lowest_empty": -4.15}, "HSE06-D3(BJ)": {"highest_filled": -5.45, "lowest_empty": -3.98}}, "dipole_e_Å": -0.65}, {"state": "the arriving gas", "is": "a molecule of ZnC₄H₁₀", "lengths_Å": {"Zn125–C126": 1.93}, "bonded_neighbours_Å": {"Zn125": "C133 1.93, C126 1.93", "C126": "H132 1.10, H131 1.10, C127 1.53, Zn125 1.93"}, "loewdin_charges_e": {"Zn125": 1.12, "C126": -0.78, "mean of all atoms": 0.04}, "homo_lumo_gap_eV": {"r²SCAN+rVV10": 5.11, "HSE06-D3(BJ)": 5.47}}, {"state": "the adsorbed complex", "is": "a minimum off the path, the lowest that was found with the gas whole, which may lie at another site", "energy_eV": -1.09, "lengths_Å": {"Zn125–C126": 1.96, "Zn125–As28": 2.69, "H139–In11": 2.39}, "bonded_neighbours_Å": {"In11": "As2 2.60, As23 2.62, As27 2.67", "As28": "As24 2.49, In41 2.68, In44 2.70, Zn125 2.69", "Zn125": "C126 1.96, C133 1.98, As28 2.69", "C126": "H132 1.10, H131 1.10, C127 1.53, Zn125 1.96", "H139": "C133 1.11"}, "loewdin_charges_e": {"In11": 0.4, "As28": -0.29, "Zn125": 1.2, "C126": -0.74, "H139": 0.15, "mean of all atoms": 0.03}, "gap_eV": {"r²SCAN+rVV10": 1.11, "HSE06-D3(BJ)": 1.48}, "dipole_e_Å": -0.61, "other_bonds_since_the_reactants": "As28–Zn125 formed"}, {"state": "the path's start", "is": "a minimum", "energy_eV": -0.79, "lengths_Å": {"Zn125–As4": 3.11, "C126–In14": 2.85, "Zn125–C126": 1.99}, "other_bonds_since_the_reactants": "In14–Zn125 formed"}, {"state": "the saddle", "is": "a saddle", "energy_eV": -0.7, "lengths_Å": {"Zn125–As4": 2.51, "C126–In14": 2.4, "Zn125–C126": 2.22}, "angles_deg": {"C126–Zn125–As4": 107, "Zn125–C126–In14": 71}, "imaginary_wavenumber_per_cm": 32, "bonded_neighbours_Å": {"As4": "As6 2.48, Zn125 2.51, In13 2.68, In14 2.71", "In14": "C126 2.40, As31 2.59, As27 2.68, As4 2.71, Zn125 2.68", "Zn125": "C133 1.95, C126 2.22, As4 2.51, In14 2.68", "C126": "H131 1.10, H132 1.11, C127 1.52, Zn125 2.22, In14 2.40"}, "loewdin_charges_e": {"As4": -0.36, "In14": 0.24, "Zn125": 1.26, "C126": -0.64, "mean of all atoms": 0.03}, "gap_eV": {"r²SCAN+rVV10": 1.12, "HSE06-D3(BJ)": 1.49}, "dipole_e_Å": -0.41}, {"state": "the path's end", "is": "a minimum", "energy_eV": -1.21, "lengths_Å": {"Zn125–As4": 2.33, "C126–In14": 2.19, "Zn125–C126": 5.16}, "bonded_neighbours_Å": {"As4": "Zn125 2.33, As6 2.49, In13 2.69, In14 2.72", "In14": "C126 2.19, As31 2.65, As27 2.71, As4 2.72", "Zn125": "C133 1.93, As4 2.33", "C126": "H132 1.09, H131 1.09, C127 1.52, In14 2.19"}, "loewdin_charges_e": {"As4": -0.42, "In14": 0.45, "Zn125": 1.1, "C126": -0.53, "mean of all atoms": 0.03}, "gap_eV": {"r²SCAN+rVV10": 1.12, "HSE06-D3(BJ)": 1.49}, "dipole_e_Å": -0.2}]}, "structures": {"about": "Positions in Å of the reacting groups and the atoms that hold them, with the vacuum along +z. The slab is periodic in its plane, so two bonded atoms may be printed a cell apart. The minima and saddles are r²SCAN+rVV10's.", "the path's start": "As4 8.62 7.38 16.21; As6 8.65 9.86 16.24; In13 6.52 6.69 14.66; In14 10.30 6.67 14.32; As27 10.88 4.30 13.23; As31 10.94 8.64 12.76; Zn125 11.19 5.74 16.82; C126 12.55 6.98 16.05; C127 13.67 6.35 15.22; H128 14.54 7.00 15.15; H129 14.00 5.39 15.64; H130 13.34 6.13 14.20; H131 12.23 7.93 15.61; H132 12.94 7.27 17.04; C133 10.37 4.33 17.86; C134 8.85 4.31 17.91; H135 8.47 3.45 18.49; H136 8.44 5.22 18.37; H137 8.40 4.23 16.91; H138 10.75 3.38 17.47; H139 10.78 4.41 18.88", "the saddle": "As4 8.53 7.39 16.11; As6 8.67 9.85 16.26; In13 6.45 6.66 14.59; In14 10.53 6.68 14.42; As27 10.88 4.31 13.22; As31 10.94 8.64 12.77; Zn125 10.44 6.02 17.02; C126 12.29 6.80 16.06; C127 13.35 5.72 15.90; H128 14.32 6.03 16.31; H129 13.06 4.79 16.40; H130 13.50 5.47 14.85; H131 12.59 7.73 15.55; H132 12.24 7.15 17.12; C133 10.30 4.48 18.19; C134 8.89 4.26 18.74; H135 8.84 3.37 19.37; H136 8.55 5.11 19.33; H137 8.16 4.12 17.94; H138 10.63 3.60 17.63; H139 11.02 4.61 19.01", "the path's end": "As4 8.68 7.41 15.85; As6 8.65 9.88 16.21; In13 6.46 6.69 14.51; In14 10.98 6.60 14.64; As27 10.86 4.30 13.22; As31 10.94 8.54 12.84; Zn125 8.04 7.11 18.08; C126 12.70 6.43 15.98; C127 12.81 5.05 16.60; H128 13.68 4.97 17.26; H129 11.93 4.79 17.20; H130 12.93 4.27 15.84; H131 13.58 6.67 15.38; H132 12.60 7.21 16.73; C133 7.43 6.93 19.90; C134 5.91 6.76 20.03; H135 5.62 6.67 21.08; H136 5.37 7.60 19.60; H137 5.56 5.86 19.52; H138 7.96 6.08 20.34; H139 7.76 7.82 20.43"}, "run_times": ["relaxations with the learned potential PET-MAD and D3(BJ) (124 atoms): 26 s on 8 vCPUs (AMD EPYC).", "search for the step's paths with the learned potential PET-MAD and D3(BJ) (139 atoms): 4,352 s on 16 vCPUs (AMD EPYC).", "r²SCAN+rVV10 relaxation in our DFT code, with the learned potential PET-MAD choosing the steps, 3 runs (124 to 139 atoms): 107 to 415 s each on 16 vCPUs (AMD EPYC, Intel Xeon).", "r²SCAN+rVV10 single point in our DFT code, with a search for lower electronic states, 5 runs (124 to 139 atoms): 218 to 1,845 s each on 16 vCPUs (AMD EPYC, Intel Xeon, Intel Xeon 6975P-C).", "r²SCAN+rVV10 relaxation of a molecule in our DFT code, with the learned potential PET-MAD choosing the steps (15 atoms): 31 s on 8 vCPUs (AMD EPYC).", "r²SCAN+rVV10 single point of a molecule in our DFT code, with a search for lower electronic states (15 atoms): 25 s on 8 vCPUs (AMD EPYC).", "r²SCAN+rVV10 search for saddles and their ends in our DFT code, with the learned potential PET-MAD choosing the steps (139 atoms): 4,385 s on 16 vCPUs (Intel Xeon).", "a run of our DFT code that needed more memory (139 atoms): 509 s on 16 vCPUs (Intel Xeon).", "r²SCAN+rVV10 single point in our DFT code, with a search for lower electronic states (139 atoms): 382 s on 32 vCPUs (Intel Xeon).", "rev-vdW-DF2 single point of a molecule in our DFT code, with a search for lower electronic states (15 atoms): 20 s on 8 vCPUs (AMD EPYC).", "RPBE single point of a molecule in our DFT code, with a search for lower electronic states (15 atoms): 10 s on 8 vCPUs (AMD EPYC).", "HSE06-D3(BJ) single point of a molecule in our DFT code, with a search for lower electronic states (15 atoms): 30 s on 8 vCPUs (AMD EPYC).", "rev-vdW-DF2 single point in our DFT code, with a search for lower electronic states (124 atoms): 139 s on 16 vCPUs (AMD EPYC).", "RPBE single point in our DFT code, with a search for lower electronic states (124 atoms): 146 s on 16 vCPUs (AMD EPYC).", "HSE06-D3(BJ) single point in our DFT code, with a search for lower electronic states (124 atoms): 46 s on one H200.", "rev-vdW-DF2 single points on 3 structures in our DFT code, with a search for lower electronic states (139 atoms): 1,443 s on 16 vCPUs (Intel Xeon).", "RPBE single points on 3 structures in our DFT code, with a search for lower electronic states (139 atoms): 1,828 s on 16 vCPUs (Intel Xeon).", "HSE06-D3(BJ) single points on 3 structures in our DFT code, with a search for lower electronic states (139 atoms): 158 s on one H100.", "r²SCAN+rVV10 force constants by finite differences in our DFT code, 4 runs (124 to 139 atoms): 1,673 to 11,240 s each on 16 vCPUs (AMD EPYC, Intel Xeon).", "r²SCAN+rVV10 force constants by finite differences in our DFT code (15 atoms): 206 s on 8 vCPUs (AMD EPYC)."]}